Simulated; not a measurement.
{"formula": "Cu3V0.5As1.5O8", "space_group": "P-1", "property": "random alloy", "of": {"alloy": "Cu3(V1-xAsx)2O8", "x": 0.75}, "method": {"name": "r²SCAN on a special quasirandom cell of 104 atoms, at 0 K and without the entropy of mixing; the gap is HSE06's without spin–orbit coupling, from that cell's highest filled level to its lowest empty one", "program": "The DFT code, and icet 4.0 for the arrangement", "known_error": "In our tests on nine magnetic oxides of copper, HSE06's gap was always wider than the measured one, by 1.4 eV on average."}, "notes": ["The gap is that of one small arrangement, whose outermost levels may lie on a few atoms, so it can differ in a larger cell.", "In our tests two codes' mixing energies differed by up to 1.3 meV per atom, which here would be 0.05 eV in the interaction parameter.", "Without a U, r²SCAN's gap in a compound with moments on an open d shell can be several times too narrow, or missing.", "r²SCAN can choose the wrong magnetic order for an end member, or give one to a crystal that really has none.", "The cell holds only 4 V atoms, so it is a rough stand-in for a random alloy.", "The distances are means over each shared site's 4 nearest atoms."], "values": {"band_gap_eV": 3.68, "mixing_energy_meV_per_atom": 0.7, "interaction_parameter_eV_per_shared_site": 0.025, "formation_energy_eV_per_atom": -1.235, "net_spin_moment_μB_per_atom": 0.0, "mean_sizes_of_spin_moments_in_atomic_spheres_μB": {"Cu": 0.67}, "density_g_per_cm3": 4.91, "volume_Å3_per_atom": 11.89, "volume_above_vegards_law_percent": -0.1, "mean_nearest_neighbour_distances_Å": {"V–O": 1.72, "As–O": 1.7}}, "structure": {"cell": {"a": 5.049, "b": 5.481, "c": 6.38, "alpha": 70.75, "beta": 86.84, "gamma": 68.4}, "sites": [["Cu", "1a", 0, 0, 0], ["Cu", "2i", 0.2623, 0.1963, 0.3293], [{"V": 0.25, "As": 0.75}, "2i", 0.3626, 0.3452, 0.7829], ["O", "2i", 0.1413, 0.6652, 0.641], ["O", "2i", 0.2179, 0.2094, 0.0259], ["O", "2i", 0.3144, 0.6526, 0.1624], ["O", "2i", 0.3791, 0.1258, 0.6351]], "relaxed_in": "r²SCAN", "starting_structure": "one between the relaxed Cu3V2O8 and Cu3(AsO4)2, both begun in the structure of Cu3V2O8, which is a measured one from the Crystallography Open Database"}, "ground_state": {"method": "r²SCAN", "program": "dft", "energy_above_hull_meV_per_atom": 1}, "notes_on_the_results": {"notes": ["The cell's spins were started in the antiferromagnetic order that was found for Cu3(AsO4)2. No other start was tried, so a lower state may exist, and a real alloy's spins may be disordered. The mixing energy is taken from each end member's own lowest state, which for Cu3V2O8 is antiferromagnetic.", "The structure is the supercell's average, in Cu3V2O8's symmetry, and the atoms lie up to 0.07 Å from its sites. A learned potential took the relaxation's first steps, and DFT finished it.", "The formation energy is relative to fcc Cu, black As (not its usual form), bcc V and O₂ molecules."]}, "run_times": {"this_property": ["r²SCAN single point, 5 runs (13 atoms): from 12 s (120 k-points, light settings) to 38 s (60 k-points, spin-polarised) on 4 vCPUs, summing to 2.4 min.", "r²SCAN single point, 24 runs (spin-polarised): from 6 s (13 atoms, 120 k-points, light settings) to 19 s (26 atoms, 72 k-points, light settings) on 16 vCPUs (AMD EPYC), summing to 5.2 min.", "r²SCAN relaxation, 2 runs (spin-polarised): 24 s (26 atoms, 32 k-points, 6 steps) and 29 s (13 atoms, 120 k-points, 8 steps) on 16 vCPUs (Intel Xeon).", "r²SCAN relaxation (13 atoms, 120 k-points, spin-polarised, 2 steps): 3 s on one H100 GPU.", "r²SCAN relaxation (13 atoms, 60 k-points, spin-polarised, 7 steps): 38 s on 4 vCPUs (Intel Xeon 6975P-C).", "r²SCAN single point with band energies, 3 runs (26 atoms, 140 k-points, spin-polarised): from 31 s (bands at 38 k-points) to 44 s (bands at 129 k-points) on 16 vCPUs (AMD EPYC), summing to 1.8 min.", "The learned potential PET-MAD, first guess at the structure, which DFT may not use (13 atoms): 13 s on 4 vCPUs (AMD EPYC).", "r²SCAN single point, 3 runs (13 atoms): from 14 s (120 k-points, light settings) to 19 s (75 k-points, spin-polarised) on 4 vCPUs (AMD EPYC), summing to 50 s.", "r²SCAN single point, 34 runs (spin-polarised): from 9 s (13 atoms, 120 k-points, light settings) to 5.2 min (104 atoms, 36 k-points) on 16 vCPUs (AMD EPYC), summing to 13 min.", "r²SCAN relaxation, 8 runs (spin-polarised): from 10 s (13 atoms, 75 k-points, 2 steps) to 3.3 min (104 atoms, 8 k-points, 7 steps) on 16 vCPUs (AMD EPYC), summing to 5.3 min.", "r²SCAN single point with band energies, 4 runs (spin-polarised): from 35 s (26 atoms, 140 k-points, bands at 53 k-points) to 10 min (104 atoms, 36 k-points, bands at 52 k-points) on 16 vCPUs (AMD EPYC), summing to 18 min.", "The learned potential PET-OMat, relaxations of the shaken end members, with the choice of their supercell (104 atoms): 60 s on 4 vCPUs (Intel Xeon).", "icet and the learned potential PET-OMat, search for a special quasirandom structure, and its relaxation to start DFT from (104 atoms): 77 s on 4 vCPUs (Intel Xeon).", "HSE06 single point with band energies (104 atoms, 8 k-points, bands at 1 k-point, spin-polarised): 5.2 min on 32 vCPUs (AMD EPYC).", "Together these used 15 vCPU-hours and 3 s of an H100.", "Its runs, timed or not, include those on its pure end members."]}}